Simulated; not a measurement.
{"formula": "Bi2CmO4Br", "space_group": "P4/mmm", "property": "electric field gradients and quadrupole couplings", "method": {"name": "r²SCAN", "program": "dft", "known_error": "In our tests on 74 crystals, none a known magnet or with a U, 83 quadrupole couplings lay typically 10% from the measured ones, but small ones can be far off, and in four salts with nearly degenerate d orbitals Fe's Mössbauer splittings were mostly 1.6 to 3 times too large."}, "notes": ["The gradients are for atoms at rest. Vzz is the tensor's principal value of largest size. A coupling is the size of eQVzz/h, for the isotope's tabulated quadrupole moment Q (Stone, IAEA, INDC(NDS)-0833, 2021, and for Bi arXiv:2503.19488). The gradients are calculated with harder PAW data than usual, which can change the gradients at elements other than Bi by about a tenth.", "Spin–orbit coupling is left out, which can move the gradients at and beside Bi and Cm. In our tests it moved some heavy elements' by next to nothing, and Bi's in Bi₂Se₃ by over half.", "The gradients are those of the magnetic state, whose order, uneven filling of the orbitals or slight distortion can give a site a gradient or an asymmetry that the structure's symmetry forbids. Where it makes a site's atoms differ, the largest is given. An NQR line leaves out the hyperfine field of that order, which would split it.", "The remaining notes are on the crystal's structure and ground state.", "Nearly all the compounds of Cm from which the hull is built are copies of like elements' compounds, so a missing competing phase is likelier than usual.", "The ground state's two gaps alone don't show whether spin–orbit coupling has inverted the bands.", "With spin–orbit coupling a gap in r²SCAN is usually too narrow, unless the bands are inverted, so it needn't be nearer the real one than the gap without.", "r²SCAN can choose the wrong magnetic order, or give one to a crystal that really has none."], "caution": "Some of these results are doubtful; see the notes after them.", "structure": {"cell": {"a": 3.932, "c": 9.347}, "sites": [["Bi", "2g", 0, 0, 0.2716], ["Cm", "1c", 0.5, 0.5, 0], ["O", "4i", 0, 0.5, 0.156], ["Br", "1d", 0.5, 0.5, 0.5]], "relaxed_in": "r²SCAN", "starting_structure": "a guess, made by putting other elements into another crystal's structure, with its cell estimated from like compounds, by learned potentials and a fit to DFT's volumes"}, "values": {"sites": {"Bi": {"Vzz_1e21_V_per_m2": -19.7, "asymmetry": 0.0, "Vzz_axis": "along c", "isotope": "209Bi", "quadrupole_coupling_size_MHz": 201, "highest_NQR_line_MHz": 33.5}, "Cm": {"Vzz_1e21_V_per_m2": null}, "O": {"Vzz_1e21_V_per_m2": 6.95, "asymmetry": 0.9, "isotope": "17O", "quadrupole_coupling_size_MHz": 4.3, "highest_NQR_line_MHz": 1.16}, "Br": {"Vzz_1e21_V_per_m2": 2.1, "asymmetry": 0.0, "isotope": "79Br", "quadrupole_coupling_size_MHz": 15.7, "highest_NQR_line_MHz": 7.83}}}, "ground_state": {"method": "r²SCAN", "program": "dft", "energy_above_hull_meV_per_atom": 0, "magnetic_order": "antiferromagnetic"}, "notes_on_the_results": {"notes": ["In 10²¹ V/m², Vzz comes out as −20.7 (asymmetry 0.00) at Cm. That isn't given as a value, since the f shell may be partly filled, and this calculation can't be relied on for which of its orbitals are filled.", "By Löwdin's projections, Bi's p orbital along the axis of Vzz holds 0.66 electrons, and the two across it 0.54 each on average. These counts move charge from anions to cations, so they compare only between sites with like neighbours, and to about 0.03 electron. In our tests an imbalance of under 0.2 electron followed the gradient poorly.", "Where the asymmetry is near 1, Vzz's sign and axis say little.", "The remaining notes are on the crystal's structure and ground state.", "At its size, the gap in r²SCAN is typically 20 to 40% too narrow, by our tests, and can be under half the real one."]}, "run_times": {"this_property": ["r²SCAN single point with electric field gradients (16 atoms, 128 k-points, spin-polarised, 800 eV cutoff): 83 s on 4 vCPUs (Intel Xeon).", "r²SCAN single point (16 atoms, 128 k-points, spin-polarised): 1.8 min on 4 vCPUs (Intel Xeon).", "Together these used 13 vCPU-minutes."]}}